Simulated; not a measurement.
{"material": "amorphous Si₇₈Mg₂₂ oxide", "nominal_atomic_percent": {"Mg": 7.91, "O": 64.03, "Si": 28.06}, "how_its_cells_were_made": "The learned potential PET-MAD-S 1.6 cooled 6 melts of about 100 atoms (starting temperature 3800 to 4300 K) at 83 to 95 K/ps, with its pressure corrected to DFT's, to 45% of their starting temperature, and then to 300 K in a few ps. VASP, in r²SCAN+rVV10 without spin, then relaxed each glass's atoms and volume at 0 K. Springs kept the hot anions from pairing. So fast a quench leaves more disorder than a real glass has, and the composition may really crystallise or unmix.", "cell": "Number 2 of 6. One cell's values scatter about the glass's.", "atoms_in_the_cell": {"Mg": 8, "O": 64, "Si": 28}, "structure": {"method": "A learned potential's quench, last relaxed in r²SCAN+rVV10 by our DFT code.", "cubic_cell_side_angstrom": 11.005, "positions_angstrom": {"Mg": [[1.14, 9.77, 1.92], [3.89, 10.87, 7.46], [8.86, 9.7, 4.5], [4.96, 0.85, 1.97], [0.25, 0.47, 3.84], [0.47, 3.97, 9.39], [5.73, 9.4, 6.0], [3.09, 1.05, 4.7]], "O": [[9.52, 7.77, 10.72], [4.28, 9.7, 9.88], [2.91, 7.53, 9.57], [8.0, 8.57, 8.7], [8.66, 4.9, 5.75], [10.49, 4.96, 7.66], [8.48, 0.61, 7.56], [2.37, 3.84, 6.01], [0.44, 7.04, 8.98], [9.91, 6.77, 2.06], [5.56, 3.44, 5.95], [4.9, 5.7, 10.67], [7.08, 5.79, 3.95], [0.2, 0.5, 1.84], [0.6, 6.71, 4.01], [8.21, 10.01, 2.74], [4.56, 4.36, 3.86], [5.96, 8.4, 4.32], [9.81, 7.59, 7.06], [7.39, 9.19, 0.24], [7.01, 0.76, 9.68], [2.49, 0.29, 9.1], [10.39, 2.85, 1.14], [4.09, 3.42, 8.07], [7.31, 6.58, 10.24], [1.3, 1.94, 4.52], [5.85, 0.05, 7.33], [1.22, 6.51, 6.54], [10.97, 4.2, 5.07], [1.97, 4.21, 3.4], [3.06, 6.28, 4.58], [4.04, 10.33, 5.19], [2.01, 8.59, 5.25], [8.04, 2.99, 0.0], [5.41, 7.47, 8.83], [2.06, 10.6, 3.59], [7.39, 6.95, 6.5], [8.61, 4.41, 2.21], [6.11, 4.99, 8.33], [7.9, 9.38, 6.18], [6.11, 4.8, 1.7], [9.95, 0.28, 5.32], [9.07, 7.36, 4.47], [5.63, 9.9, 2.12], [0.48, 1.66, 10.23], [1.9, 5.05, 9.82], [6.93, 0.75, 1.19], [3.79, 0.76, 0.5], [4.68, 1.76, 3.8], [1.54, 2.66, 8.25], [5.54, 7.35, 1.79], [10.7, 9.08, 3.29], [9.81, 2.61, 6.78], [0.1, 0.53, 7.77], [3.6, 8.61, 3.1], [9.27, 0.68, 0.05], [6.85, 3.17, 3.66], [6.71, 2.52, 7.98], [3.55, 5.7, 1.93], [3.14, 1.43, 6.62], [9.91, 5.09, 10.98], [3.98, 8.94, 7.4], [0.92, 6.91, 0.41], [1.94, 9.81, 0.23]], "Si": [[5.23, 8.49, 2.93], [5.93, 6.11, 9.49], [8.01, 8.06, 10.24], [7.16, 4.57, 2.89], [2.84, 2.87, 7.22], [5.63, 3.63, 7.57], [10.33, 6.64, 0.52], [8.28, 8.18, 7.15], [7.19, 10.11, 1.58], [9.18, 3.86, 0.83], [3.26, 5.17, 3.42], [10.34, 7.52, 3.42], [3.13, 10.63, 10.61], [4.09, 8.4, 8.89], [2.98, 9.49, 4.33], [6.97, 0.92, 8.06], [9.83, 0.96, 6.78], [1.73, 7.02, 5.11], [1.14, 1.15, 8.83], [9.95, 4.13, 6.3], [5.39, 3.1, 4.38], [10.98, 6.59, 7.55], [5.02, 5.92, 1.26], [1.38, 3.51, 4.73], [7.8, 1.36, 10.92], [1.68, 6.6, 9.97], [8.02, 6.28, 5.16], [10.64, 1.32, 0.63]]}}, "density": {"method": "The volume that VASP's r²SCAN+rVV10 gave after the learned potential's quench.", "known_error": "It was 4% from the measured density (root mean square) in 45 oxide glasses and dense films.", "g_per_cm3": 2.5}, "thermal_conductivity": {"method": "Calculated by the harmonic theory of Allen and Feldman, in r²SCAN+rVV10 without spin, by our plane-wave PAW DFT code. That relaxed the cell's atoms again at its volume, to 0.003 eV/Å, and found its force constants by perturbation theory, at 500 eV and Γ. They were interpolated to 4×4×4 wavevectors, with the long-ranged forces of the Born charges. A mode's diffusivity sums its couplings to the others by the heat flux, and we gave that sum's delta function a Gaussian's standard deviation of 1.5 meV, which is four spacings of the lower half of the modes. The modes have Bose–Einstein statistics, and the structure is frozen at every temperature. Anharmonicity, the long free paths of sound waves, any electrons' heat and a film's interfaces are left out.", "known_error": "It usually reads low, and it failed its check on films. For about 55 bulk oxide glasses at room temperature, it gave a median 0.8 of the measured value, and 0.65 to 1.1 for eight in ten. About a quarter of those were measured as diffusivities, which we multiplied by our own heat capacities. For 19 oxide and nitride films the median was 0.8 too, but that range was 0.5 to 1.6, and it predicted the changes between one laboratory's films no better than assuming none. In–Zn and In–Ga–Zn oxides read 0.45 to 0.75, and no oxide of Hf or Zr could be checked. Other temperatures are nearly unchecked, and the cold values can be much lower still, as Si₃N₄'s was at 100 K.", "at_300_k_w_per_m_k": 0.992, "along_x_y_and_z_at_300_k_w_per_m_k": [0.915, 0.974, 1.09], "by_temperature_w_per_m_k": {"100 K": 0.48, "150 K": 0.68, "200 K": 0.819, "250 K": 0.918, "300 K": 0.992, "400 K": 1.09, "500 K": 1.16, "600 K": 1.2}}, "dielectric_response": {"method": "Perturbation theory in r²SCAN+rVV10 by our DFT code, on a shifted 2×2×2 mesh, with the ions' part from the harmonic modes at Γ. One soft mode can dominate that part in a cell.", "known_error": "These weren't themselves checked against measurements. In 356 oxide cells both constants were a median 2% above those of a method in VASP, whose static constant erred by about 25% against measured oxides. That one was 1.6 to 1.8 times too high for five of nine films with much La or Zr, and only 0.4 to 0.6 of the four highest measured constants, those of Nb₂O₅, SrTa₂O₆, LaLuO₃ and a bismuth borate.", "electronic_dielectric_constant": 2.35, "static_dielectric_constant": 5.65, "mean_born_charges_e": {"Mg": 2.04, "O": -1.65, "Si": 3.18}}, "run_times": ["r²SCAN+rVV10 relaxation, perturbation theory with a field and Allen–Feldman sums in our DFT code (100 atoms): 366 s on 16 vCPUs (AMD EPYC)."]}